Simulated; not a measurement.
{"formula": "SnTa2O6", "space_group": "C2/c", "property": "dielectric response", "method": {"name": "r²SCAN perturbation theory, at 0 K", "program": "dft", "known_error": "In our tests against measurements, in r²SCAN, electronic permittivities over 5, in transition metals' compounds, were typically 16% too high (12 crystals), and static ones over 40 were from 6 to 130% too high, the largest worst (8, mostly measured at room temperature)."}, "notes": ["The indices and the reflectance, at normal incidence, hold well below the gap and above the vibrations, and the polarisability is by Clausius and Mossotti's relation. A single permittivity is a mean over directions, and the single index and the reflectance follow from the mean electronic permittivity. The principal indices are listed lowest first, and the birefringence is their spread.", "Tensors have x along a and y in the plane of a and b, and a Born tensor is that of the atom at its site's listed position, with a row for each direction of the field. An element's sites are numbered in the structure's order.", "The listed frequencies are harmonic, at Γ and transverse, with each degenerate set given once. Stability away from Γ wasn't calculated.", "The values leave out spin–orbit coupling.", "The remaining notes are on the crystal's structure and ground state.", "The gap in r²SCAN is typically 20 to 30% too narrow, by our tests."], "values": {"static_permittivity": 59.4, "electronic_permittivity": 5.58, "ionic_permittivity": 53.8, "refractive_index": 2.36, "principal_refractive_indices": [2.285, 2.323, 2.476], "birefringence": 0.191, "reflectance_below_the_gap": 0.164, "electronic_polarisability_Å3_per_formula_unit": 16.8, "static_permittivity_tensor": [[64.0, 0, 50.5], [0, 33.8, 0], [50.5, 0, 80.3]], "electronic_permittivity_tensor": [[5.59, 0, 0.44], [0, 5.4, 0], [0.44, 0, 5.76]], "born_charges_e": [{"site": "Sn", "mean": 3.47, "tensor": [[3.84, 0, 0.45], [0, 3.22, 0], [0.36, 0, 3.35]]}, {"site": "Ta", "mean": 7.25, "tensor": [[6.77, 0.09, 0.56], [-0.3, 7.42, 0.32], [0.67, -0.45, 7.55]]}, {"site": "O1", "mean": -2.9, "tensor": [[-3.97, -1.4, -0.71], [-1.49, -2.5, 0.24], [-0.79, 0.68, -2.23]]}, {"site": "O2", "mean": -2.99, "tensor": [[-1.56, 0.06, 0.01], [0.29, -3.35, -2.14], [0.28, -2.43, -4.08]]}, {"site": "O3", "mean": -3.09, "tensor": [[-3.16, -1.25, -0.09], [-0.88, -3.18, -1.49], [-0.34, -1.4, -2.92]]}], "infrared_active_frequencies_cm-1": [56, 101, 108, 137, 179, 203, 215, 236, 236, 256, 296, 300, 311, 343, 415, 437, 463, 466, 474, 511, 631, 672, 738, 891], "permittivity_that_each_adds": [15.6, 17.2, 0.14, 0.1, 2.07, 5.24, 2.03, 2.43, 2.98, 0.85, 0.13, 0.09, 0.0, 1.31, 0.0, 0.04, 0.3, 0.92, 0.15, 1.28, 0.28, 0.55, 0.05, 0.05], "other_optical_frequencies_cm-1": [81, 82, 91, 105, 127, 162, 163, 181, 203, 226, 227, 240, 251, 298, 333, 349, 378, 391, 435, 452, 465, 570, 572, 627, 670, 795, 918], "highest_polar_longitudinal_frequency_cm-1": 922}, "measured": ["Measured: refractive index 2.418 (at 589 nm, middle principal value).", "Measured: refractive index 2.388 (at 589 nm, least principal value)."], "structure": {"cell": {"a": 17.264, "b": 4.87, "c": 5.556, "beta": 91.38}, "sites": [["Sn", "4e", 0, 0.2289, 0.25], ["Ta", "8f", 0.1699, 0.2434, 0.6635], ["O", "8f", 0.073, 0.08, 0.5945], ["O", "8f", 0.1442, 0.4594, 0.9279], ["O", "8f", 0.2188, 0.062, 0.3515]], "relaxed_in": "r²SCAN", "starting_structure": "a calculated one from the Materials Project"}, "ground_state": {"method": "r²SCAN", "program": "dft", "energy_above_hull_meV_per_atom": 0, "magnetic_order": "none"}, "notes_on_the_results": {"notes": ["Of the 53.8 that the ions add to the mean permittivity, 17.2 comes from the vibration at 101 cm⁻¹ (kinetic energy 52% Sn, 38% O and 11% Ta), 15.6 from that at 56 cm⁻¹ (77% Sn and 14% Ta) and 5.24 from that at 203 cm⁻¹ (71% O and 28% Ta). The polar vibrations' mean frequency, weighted by what each adds and taken over inverse squares, is 88 cm⁻¹.", "The lowest optical vibration's kinetic energy is 77% Sn and 14% Ta, and the highest one's 99% O.", "The structure's symmetry forbids piezoelectricity.", "The remaining notes are on the crystal's structure and ground state.", "The crystal's relaxation began in space group Cc with 18 atoms in the primitive cell, and ended within 0.03 Å of the higher symmetry of space group C2/c."]}, "run_times": {"this_property": ["r²SCAN DFPT Γ-point phonons, permittivity and Born charges with their ground state (18 atoms, 72 k-points, 576-point k-mesh for the field's response in a reduced basis): 39 min on 16 vCPUs (Intel Xeon)."]}}